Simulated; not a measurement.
{"formula": "Hf4CO", "space_group": "P2_1/c", "property": "plasma frequency and Fermi velocity", "method": {"name": "r²SCAN", "program": "The DFT code and BoltzTraP2 26.3.1", "known_error": "In our tests on 28 metals, its plasma frequencies missed the measured ones by 13% in the median and were mostly too high, most of all in the magnets Fe and FeSn, at 1.7 and 2.6 times the measured."}, "notes": ["BoltzTraP2 interpolated the bands from 2178 irreducible k-points. The sums over the Fermi surface are at 300 K, without spin–orbit coupling. The plasma frequency is Drude's, unscreened. All electrons are taken to have one mean free path λ, which isn't calculated. Correlations that make electrons heavier are left out."], "structure": {"cell": {"a": 6.439, "b": 5.23, "c": 6.412, "beta": 119.2}, "sites": [["Hf", "4e", 0.1645, 0.2395, 0.3381], ["Hf", "4e", 0.3346, 0.7325, 0.6608], ["C", "2a", 0, 0, 0], ["O", "2d", 0.5, 0, 0.5]], "relaxed_in": "r²SCAN", "starting_structure": "a calculated one from the Alexandria database"}, "values": {"plasma_frequency_eV": 2.92, "rms_fermi_velocity_1e5_m_per_s": 4.16, "resistivity_times_mean_free_path_1e-16_ohm_m2": 25.3, "lowest_plasma_frequency_eV": 2.39, "highest_plasma_frequency_eV": 3.67, "resistivity_times_mean_free_path_along_best_axis_1e-16_ohm_m2": 16.2, "resistivity_times_mean_free_path_along_worst_axis_1e-16_ohm_m2": 36.6}, "ground_state": {"method": "r²SCAN", "program": "dft", "energy_above_hull_meV_per_atom": 62, "magnetic_order": "none"}, "notes_on_the_results": {"notes": ["The plasma frequency is 3.67 eV at 3° from [101], 2.53 at 3° from [10−1] and 2.39 along b, with a root mean square of 2.92. On their own k-mesh, these sums have 0.30 states per eV and atom at the Fermi level.", "The resistivity times λ is 16.2 × 10⁻¹⁶ Ω m² at 2° from [101], 33.9 at 2° from [10−1] and 36.6 along b, with a harmonic mean of 25.3."]}, "run_times": {"this_property": ["r²SCAN single point with band energies, 8 runs (12 atoms, 240 k-points): from 15 s (bands at 112 k-points) to 62 s (bands at 1,089 k-points) on 16 vCPUs, summing to 4.6 min.", "BoltzTraP2, band interpolation and Boltzmann transport, 4 runs (12 atoms): from 3 s (5 bands, 112 irreducible k-points) to 24 s (6 bands, 2,178 irreducible k-points) on 4 vCPUs (Intel Xeon), summing to 37 s.", "Together these used 76 vCPU-minutes."]}}